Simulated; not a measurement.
{"what": "the F 1s, Hf 4f and O 1s XPS lines at a defect", "defect": "a vacancy of O", "passivant": "F", "place": "2.0 Å into the amorphous HfO₂ from interface 1, monolayer WSe₂ under amorphous HfO₂", "stack": "amorphous HfO₂ on monolayer WSe₂", "series": ["XPS lines: the passivants of one O vacancy (at O132, a vacancy of O) in a stack of amorphous HfO₂ on monolayer WSe₂, by the passivant"], "model": "The clean cell has 210 atoms and is 13.2 × 11.4 Å in the plane. It repeats 6 Å of monolayer WSe₂ and 14 Å of amorphous HfO₂, with no vacuum. The periodic stack alternates unstrained monolayer WSe₂ with amorphous HfO₂, whose outermost O atoms are 12 Å apart, across van der Waals gaps. Two Se atoms have weak bonds, of 3.2 and 3.3 Å, to exposed Hf. The oxide's faces have 2.7 hydroxyl groups per nm². The oxide was melted and quenched alone, between flat walls, on the learned potential NEP89, and then annealed on the learned potential PET-MAD, while a restraint kept the film from polarising along the normal. This one was chosen from 8 that r²SCAN+rVV10 relaxed, by their energies, gaps, built-in fields and odd coordinations. r²SCAN+rVV10 aged it by keeping whichever of 126 local disturbances lowered it, and relaxed its atoms and its period. It is one model of many possible local structures.", "method": "XPS binding energies by ΔSCF in VASP 6.6.1, with plane waves to 420 eV and PAW potentials, in the screened hybrid HSE06, the meta-GGA r²SCAN and the GGA PBEsol, each self-consistent. A binding energy is the total energy with one core electron taken from one atom, less the ground state's, with the atoms held. The valence electrons relax about the hole. The hole is spherical and has no spin, and the other core electrons are frozen, so there are no multiplets, spin–orbit splittings, satellites or widths. The structures were relaxed beforehand in our DFT code's HSE06 with D3(BJ). The runs have the one k-point (¼, ¼, ¼). The electron leaves the cell, and the hole's periodic images are removed by this study's own solution of Komsa and Pasquarello's model, with the layers' calculated optical permittivities. That leaves a lone hole at its nearest interface, with the thick layer on each side going on for ever, and with any layer of under 8.5 Å between them as it is. No layer has free carriers. That model has 0.9 Å of vacuum on each side of the monolayer, which best fitted the calculated potential about holes in such stacks. The defect has the lowest form that a search found near its site, from starts that were built by rule or proposed by learned potentials. It's named as it was built, and its bonds show what it became. Only a few of the added and near atoms have a hole. Most near ones were picked for a bond to an added atom or for the largest change of their potential in our DFT code, so they aren't typical. Each charge has the spin that a search for lower electronic states found in our DFT code, and keeps it with the hole. Of the charges that stayed at the defect, those given are up to three that HSE06 has lowest as the Fermi level crosses the gap of monolayer WSe₂, with the one at its top, and the neutral one of a bare O vacancy. None under −4 was tried, and those over +4 only for some impurities and added protons. The defect's own images are removed by that model too, with static permittivities, and its cell is lined up with the clean stack at the far atoms. The PAW files are F, H, Hf_sv_GW, O, Se_GW and W_sv_GW. VASP's warning from BRMIX comes once, as a charged cell's run starts from neutral atoms' densities, and is harmless there. Where mixing didn't settle, a run went on by direct minimisation, and any error from FEXCP is that first try's.", "known_errors": "Against measurements, this study's HSE06 values (r²SCAN's at metals) were off on average by 0.32 eV (28.4%) in 55 shifts of atoms at interfaces or defects (with the right sign in 50 of the 51 of 0.3 eV or more), 0.33 eV (12.1%) in 16 shifts between layers (with the right sign in 16 of the 16 of 0.3 eV or more) and 0.42 eV (42% of a typical shift of 1 eV) in 38 lines counted from another element's or from a metal's Fermi level. Our marks are 25% with nine right signs in ten for each of the first two groups, and 0.5 eV for the third. By those, the first misses. Without GeO₂'s values, whose miss led us to change Ge's PAW file, the first group was 0.29 eV (26.6%) off, and the first misses. 49 more measured values have no calculated one. A measured peak's assignment to a bonding is itself often inferred, and some were measured on another shell, as Ga's and Ge's 3d. Of the shifts in the first two groups, O's 12 were 0.50 eV (32.1%) off. As a test of the frozen core, HSE06's shifts between gas molecules were set against all-electron ΔSCF in PySCF: F 1s was, on average over 9 shifts, 0.05 eV (3%) off, mostly too large; Hf 4f was, on average over 3 shifts, 0.29 eV (21%) too large; O 1s was, on average over 15 shifts, 0.02 eV (1%) off. In r²SCAN, a cell of twice the area moved six shifts in three clean stacks by up to 0.04 eV (4% of a shift of 1 eV), and a 4 × 4 mesh of k-points by up to 0.01. A shift between two layers includes this model's interface dipole. Its error can only be judged from the band offsets, which have the functional's own error too. Over this study's defects the size checks average 0.02, 0.03 and 0.07 eV at charges 0, ±1 and ±2 (about 9, 3 and 6% of the initial-state changes), though far-reaching forms have none. At ±3 and ±4, where few have one, the correction for the defect's images averages 0.4 eV (25%). No higher charge has one, so those are the least sure. ", "notes": ["With the defect in charge +1, the vacancy has moved or spread from the site that is named; O197 lies 1.6 Å from its own site in the clean stack; F211 lies 1.6 Å from the site of O132, on which it was put; 16 bonds beyond the defect's own atoms have formed or broken, so the changes include a rearrangement of the stack."], "conventions": "A shift is positive where the binding energy is higher, and counts from a layer's mean line in the clean stack: Hf 4f and O 1s from that of the amorphous HfO₂. A mean line is that of the layer's regular inner atoms, with their mean initial state and the mean screening of up to three of them. A shift's initial-state part is that of the core's Kohn–Sham level in the ground state, and its final-state part is the rest, which comes from how the hole is screened. Each binding energy is calculated as a difference from the same line in a gas, and put on an absolute scale by the measured F 1s at 694.23 eV in HF (as given in Huang, J. Chem. Theory Comput., 20, 7990, 2024) and O 1s at 539.9 eV in H₂O (as given in Huang, J. Chem. Theory Comput., 20, 7990, 2024). A shift uses no measured value. The valence edge of monolayer WSe₂ is the lone sheet's, at the layer's middle in the clean stack, in each functional's own bands, and a crystal's includes spin–orbit coupling. Its distance from this cell's last filled level is our DFT code's, with r²SCAN's for PBEsol. A measurement from the Fermi level is higher by that level's height over the edge. An IAO charge is an atom's charge in our DFT code's intrinsic atomic orbitals, in HSE06, without the hole. Atoms keep their numbers in the clean stack. A depth counts from the plane that divides two layers, which an interface's own atoms can lie on either side of. Interface 1 is monolayer WSe₂ under amorphous HfO₂. Interface 2 is monolayer WSe₂ over amorphous HfO₂. Added atoms follow the last. A change is an atom's binding energy with the defect, less its own in the clean stack. Places in Å count from the defect's centre, with z across the layers.", "mean_lines_of_the_clean_stack": [{"line": "Hf 4f", "layer": "amorphous HfO₂", "inner_atoms": 29, "of_which_a_hole_counts_in_the_mean": 3, "shift_eV": "the zero", "Hf 4f binding energy from the valence edge of monolayer WSe₂, less that of gaseous HfF₄ from the vacuum, eV": {"HSE06": -9.31, "r²SCAN": -9.08, "PBEsol": -8.93}, "standard_deviation_of_their_initial_state_shifts_in_PBEsol_eV": 0.28, "slope_of_the_layer's_initial_state_shifts_along_z_in_PBEsol_eV_per_nm": -0.06, "part of the line that is screening by the other layers, in the continuum model, eV": 0.0}, {"line": "O 1s", "layer": "amorphous HfO₂", "inner_atoms": 68, "of_which_a_hole_counts_in_the_mean": 3, "shift_eV": "the zero", "O 1s binding energy from the valence edge of monolayer WSe₂, eV": {"HSE06": 529.74, "r²SCAN": 529.91, "PBEsol": 530.18}, "standard_deviation_of_their_initial_state_shifts_in_PBEsol_eV": 0.26, "slope_of_the_layer's_initial_state_shifts_along_z_in_PBEsol_eV_per_nm": -0.06, "part of the line that is screening by the other layers, in the continuum model, eV": 0.0}], "the_same_atoms_in_the_clean_stack": [{"atom": "Hf73", "place": "3.4 Å into the amorphous HfO₂ from interface 1", "bonds_angstrom": {"O185": 2.011, "O193": 2.054, "O197": 2.063, "O173": 2.089, "O132": 2.117, "O157": 2.122}, "iao_charge": 1.49, "Hf 4f shift, eV": {"HSE06": -0.26, "r²SCAN": -0.26, "PBEsol": -0.25}, "parts_of_PBEsol's_shift_eV": {"initial_state": -0.28, "final_state": 0.03}}, {"atom": "O197", "place": "3.2 Å into the amorphous HfO₂ from interface 1", "bonds_angstrom": {"Hf73": 2.063, "Hf72": 2.077, "Hf87": 2.264}, "bond_angles_degrees": [92, 99, 124], "iao_charge": -0.8, "O 1s shift, eV": {"HSE06": 0.02, "r²SCAN": 0.01, "PBEsol": 0.0}, "parts_of_PBEsol's_shift_eV": {"initial_state": 0.02, "final_state": -0.02}}], "with_the_defect": [{"charge": "+1", "net_spin_moment_mu_B": 0, "Fermi levels at which our DFT code's HSE06 has it lowest of the charges that stayed at the defect, in eV over the valence edge of monolayer WSe₂ where that layer comes nearest, in a gap of 1.75 eV": [0.0, 1.75], "place": "0.5 Å into the amorphous HfO₂ from interface 1", "new_bonds_angstrom": {"Hf49–O130": 2.39, "Hf72–O199": 2.26, "Hf73–O110": 2.29, "Hf74–O197": 1.98, "Hf91–O163": 2.37, "Hf94–O157": 2.27, "Hf94–F211": 1.94}, "broken_bonds_angstrom": {"Hf53–O110": 4.0, "Hf55–O110": 4.4, "Hf62–O178": 3.12, "Hf65–O183": 2.89, "Hf72–O197": 3.88, "Hf74–O109": 3.04, "Hf80–O163": 3.04, "Hf84–O157": 3.94, "Hf87–O197": 3.41, "Hf96–O161": 2.93}, "atoms_with_a_hole": [{"atom": "F211", "which": "added", "place": "0.5 Å into the amorphous HfO₂ from interface 1", "bonds_angstrom": {"Hf94": 1.941}, "iao_charge": -0.53, "F 1s binding energy from the valence edge of monolayer WSe₂, eV": {"HSE06": 683.3, "r²SCAN": 683.56, "PBEsol": 683.72}}, {"atom": "Hf73", "which": "3.3 Å from the defect's centre", "place": "3.2 Å into the amorphous HfO₂ from interface 1", "bonds_angstrom": {"O197": 1.967, "O185": 2.018, "O193": 2.083, "O173": 2.092, "O157": 2.123, "O110": 2.289}, "iao_charge": 1.52, "Hf 4f shift, eV": {"HSE06": -0.21, "r²SCAN": -0.21, "PBEsol": -0.19}, "parts_of_PBEsol's_shift_eV": {"initial_state": -0.25, "final_state": 0.06}, "change_eV": {"HSE06": 0.05, "r²SCAN": 0.05, "PBEsol": 0.06}, "parts_of_PBEsol's_change_eV": {"initial_state": 0.03, "final_state": 0.03}}, {"atom": "O197", "which": "3.4 Å from the defect's centre", "place": "1.9 Å into the amorphous HfO₂ from interface 1", "bonds_angstrom": {"Hf73": 1.967, "Hf74": 1.978}, "bond_angles_degrees": [106], "iao_charge": -0.74, "O 1s shift, eV": {"HSE06": -0.84, "r²SCAN": -0.8, "PBEsol": -0.79}, "parts_of_PBEsol's_shift_eV": {"initial_state": -0.67, "final_state": -0.12}, "change_eV": {"HSE06": -0.86, "r²SCAN": -0.81, "PBEsol": -0.79}, "parts_of_PBEsol's_change_eV": {"initial_state": -0.68, "final_state": -0.11}}], "near_atoms_angstrom": {"F211": [0.0, 0.0, 0.0], "Hf94": [-1.48, 0.3, 1.22], "O157": [0.35, 0.26, 2.57], "Se18": [1.26, -1.0, -2.22], "O150": [-2.1, 1.96, 0.31], "O185": [-1.31, -1.77, 1.89], "Se21": [-0.39, 1.89, -2.23], "Se7": [-2.05, -0.99, -2.19], "Hf73": [0.53, -1.85, 2.71], "O197": [1.89, -2.45, 1.42], "Hf87": [2.47, 0.75, 2.43], "O128": [-3.38, -0.51, 1.26], "O136": [-1.9, 1.57, 2.79], "O176": [1.46, 2.52, 2.53], "O107": [3.67, 0.94, 0.96], "Se33": [2.86, 1.86, -2.18], "W32": [1.24, 0.9, -3.86]}, "PBEsol's initial-state changes of the near atoms' lines, with no hole, eV": {"Hf94 4f": -0.28, "O157 1s": 0.42, "Se18 3d": -0.18, "O150 1s": 0.02, "O185 1s": 0.07, "Se21 3d": -0.12, "Se7 3d": -0.25, "Hf73 4f": 0.03, "O197 1s": -0.68, "Hf87 4f": 0.19, "O128 1s": 0.13, "O136 1s": -0.27, "O176 1s": 0.45, "O107 1s": 0.45, "Se33 3d": -0.04, "W32 4f": -0.03}}], "agreement_of_the_functionals_on_the_changes": {"margin": 0.1, "all methods": {"on_each_atom's_sign": {"agree": 1, "disagree": 0, "too_close_to_tell": 1}, "on_each_pair's_order": {"agree": 1, "disagree": 0}}, "r²SCAN against HSE06": {"on_each_atom's_sign": {"agree": 1, "disagree": 0, "too_close_to_tell": 1}, "on_each_pair's_order": {"agree": 1, "disagree": 0}, "mean_difference": 0.025, "mean_absolute_difference_as_percent_of_the_mean_size": 5.5, "mean_absolute_difference_in_changes_between_atoms_as_percent_of_their_mean_size": 5.5}, "PBEsol against HSE06": {"on_each_atom's_sign": {"agree": 1, "disagree": 0, "too_close_to_tell": 1}, "on_each_pair's_order": {"agree": 1, "disagree": 0}, "mean_difference": 0.04, "mean_absolute_difference_as_percent_of_the_mean_size": 8.8, "mean_absolute_difference_in_changes_between_atoms_as_percent_of_their_mean_size": 6.6}}, "median minutes for one hole on 32 CPUs, with each functional starting from the last one's orbitals": {"PBEsol": 5.2, "r²SCAN": 5.4, "HSE06": 34.9}, "run_times": ["single points of the ground state in VASP, in PBEsol, then r²SCAN, then HSE06, 2 runs (210 atoms): 2,211 to 3,666 s each on 32 vCPUs (AMD EPYC, Intel Xeon).", "single points with a core hole in VASP, in PBEsol, then r²SCAN, then HSE06, 11 runs (210 atoms): 1,894 to 4,719 s each on 32 vCPUs (AMD EPYC, Intel Xeon)."]}